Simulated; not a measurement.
{"formula": "Tl3Cu3V2S8", "space_group": "C2", "property": "band gap", "method": {"name": "HSE06, without phonons or spin–orbit coupling, but for the values that name the coupling", "program": "dft", "known_error": "In our tests on nine compounds of Cu with an early transition metal, HSE06 was usually too wide, by 0.3 eV on average, and in two such oxides of Ag it was within 0.25."}, "notes": ["HSE06's band edges were sought on its k-mesh, at points where the ground state's bands lie at or near their edges, and where its own levels pointed to a narrower gap. So a place that symmetry doesn't fix is usually taken from those bands, and is only rough.", "The change that spin–orbit coupling makes to the gap is from HSE06 made self-consistent with it.", "Coordinates of k are in the reciprocal axes of the conventional cell."], "values": {"band_gap_eV": 2.0, "gap_type": "indirect", "valence_top_at": "zone-boundary point k = (0.5, 0.5, 0)", "conduction_bottom_at": "near k = (0.32, 0, −0.07)", "least_direct_gap_eV": 2.18, "least_direct_gap_at": "zone-boundary point k = (0.5, 0.5, 0)", "band_gap_with_spin_orbit_eV": 1.93, "least_direct_gap_with_spin_orbit_eV": 2.14}, "structure": {"cell": {"a": 19.257, "b": 5.365, "c": 7.322, "beta": 96.93}, "sites": [["Tl", "2a", 0, 0, 0], ["Tl", "4c", 0.1849, 0.5229, 0.2123], ["Cu", "2b", 0, 0.7641, 0.5], ["Cu", "4c", 0.1265, 0.2615, 0.6808], ["V", "4c", 0.1289, 0.7613, 0.6874], ["S", "4c", 0.0409, 0.5321, 0.7526], ["S", "4c", 0.0961, 0.9881, 0.4436], ["S", "4c", 0.1629, 0.0015, 0.9195], ["S", "4c", 0.2145, 0.5273, 0.6327]], "relaxed_in": "r²SCAN", "starting_structure": "a guess, made by putting other elements into another crystal's structure, and relaxing or resizing it with learned potentials"}, "ground_state": {"method": "r²SCAN", "program": "dft", "energy_above_hull_meV_per_atom": 0, "band_gap_eV": 1.22, "band_gap_with_spin_orbit_eV": 1.18, "magnetic_order": "none"}, "run_times": {"this_property": ["HSE06 single point with band energies (16 atoms, 48 k-points, bands at 4 k-points): 62 s on 32 vCPUs (Intel Xeon).", "HSE06 single point with band energies (16 atoms, 15 k-points, bands at 3 k-points): 39 s on 16 vCPUs (Intel Xeon).", "HSE06+SOC single point with band energies (16 atoms, 15 k-points, bands at 3 k-points): 2.0 min on 32 vCPUs (Intel Xeon).", "Together these used 1.8 vCPU-hours."]}}